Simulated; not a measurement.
{"formula": "MgIn", "space_group": "R-3m", "property": "optical response and colour of a metal", "method": {"name": "r²SCAN", "program": "dft", "known_error": "In our tests on 21 metals, its reflectance near 633 nm missed the measured one by 4 percentage points in the median, but by 19 to 28 in copper, TiN and AuAl₂, and in an earlier test by 38 in VN."}, "notes": ["The spectrum is that of independent particles, without local fields or spin–orbit coupling. The free electrons' damping isn't calculated, but taken as 0.1 eV. The transitions between bands are smeared by 0.1 eV, and their lifetimes, which would smooth peaks and dips, are left out.", "A reflectance is a flat surface's at normal incidence, and the colour is that of its mirror reflection in daylight. They and ε are means over polarisations. The film is free-standing and has that mean ε, and the sunlight is AM1.5G. The sphere is far smaller than the wavelength, and a value for a range is a mean over photon energy. The dip is the lowest clear local minimum from 390 to 750 nm, and its place is only rough.", "The lowest plasmon is taken as the first energy at which ε₁ rises through zero with an ε₂ under 2, or under 5 if that zero is sharp. The strongest peak of energy loss can lie far higher. Over 8 eV ε₁ often grazes zero, so the plasmon can be many eV wide, and another zero could have counted. Its energy hasn't been tested against measurement."], "caution": "The crystal's structure or ground state is in some doubt; see the notes after the results.", "values": {"unscreened_plasma_energy_of_free_electrons_eV": 8.63, "least_unscreened_plasma_energy_over_polarisations_eV": 7.37, "polarisation_of_plasmon_and_onset": "across c", "lowest_plasmon_eV": 11.39, "interband_onset_eV": null, "reflectance_percent": {"450 nm": 83, "550 nm": 78, "633 nm": 64, "650 nm": 71}, "permittivity_at_633_nm": {"ε1": -9.2, "ε2": 19}, "dip_in_reflectance": {"wavelength_nm": 620, "reflectance_percent": 62}, "interband_ε2": {"0.5 eV": 50, "0.75 eV": 54, "1 eV": 21, "1.25 eV": 34, "1.5 eV": 28, "2 eV": 22, "3 eV": 7.5, "5 eV": 1.3}, "plasmonic_quality_−ε1/ε2_at_633_nm": 0.48, "colour_CIELAB": {"L*": 89, "a*": -6, "b*": -6, "C*": 9}, "sunlight_absorbed_by_an_opaque_piece_percent": 18, "daylight_through_a_10_nm_film_percent": 12, "width_of_hyperbolic_range_eV": 0.0, "absorption_of_a_small_sphere_in_water_um2_per_um3": {"400 to 700 nm": 7.0, "700 to 1350 nm": 2.0}, "mean_interband_ε2_from_800_to_2500_nm": 38}, "structure": {"cell": {"a": 3.361, "c": 14.291}, "sites": [["Mg", "3a", 0, 0, 0], ["In", "3b", 0, 0, 0.5]], "relaxed_in": "r²SCAN", "starting_structure": "a calculated one from the Materials Project"}, "ground_state": {"method": "r²SCAN", "program": "dft", "energy_above_hull_meV_per_atom": 20, "magnetic_order": "none"}, "notes_on_the_results": {"notes": ["The free electrons' plasma energy is 8.63 eV (9.2 across c and 7.4 along c). The plasmon is given for light polarised across c, where the crystal conducts best. With the transitions between bands, the lowest plasmon lies at 11.39 eV, where that polarisation's ε₁ rises through zero and ε₂, with the free electrons' part, is 0.08.", "Up to 8 eV, the mean ε₂ of the transitions between bands has local peaks of 61 at 0.6 eV, 37 at 1.3 eV and 36 at 2.2 eV. For light polarised across c, the ε₂ of the transitions between bands is already over 1 at 0.3 eV, the lowest energy that is looked at, so no onset is given. A clear window, in which it stays under 1 just above the plasmon, is looked for only where the plasmon lies under 5 eV.", "Between 0.5 and 5 eV, a small sphere of it in water absorbs with its most prominent peak at 1.96 eV, where its cross-section for each volume is 10 μm² per μm³ and ε is −9.8 + 16i for the polarisation that absorbs most. By 5 eV that cross-section has risen further, to 108. The sphere's plasmon needs ε₁ near −3.5 and a small ε₂.", "From 1.15 eV to 1.38 eV, ε₁ is negative for one polarisation and positive for another. But to count as hyperbolic it has to be larger in size than ε₂ in both, and no such range is 0.05 eV wide. Within that stretch it comes nearest at 1.24 eV, where ε is −64 + 42i across c and 20 + 29i along c.", "The remaining notes are on the crystal's structure and ground state.", "The crystal's relaxation began in space group C2/m with 2 atoms in the primitive cell, and ended within 0.03 Å of the higher symmetry of space group R-3m.", "The crystal lies 20 meV per atom above another structure of this formula, a measured one (COD 1538230) in space group P4/mmm."]}, "run_times": {"this_property": ["r²SCAN single point with independent-particle optics (2 atoms, 1,352 k-points, 27 bands, k·p interpolation between the k-points): 46 s on 4 vCPUs (AMD EPYC)."]}}